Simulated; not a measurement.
{"formula": "Ti2Ta6W", "space_group": "P-3m1", "property": "optical response and colour of a metal", "method": {"name": "r²SCAN", "program": "dft", "known_error": "In our tests on 21 metals, its reflectance near 633 nm missed the measured one by 4 percentage points in the median, but by 19 to 28 in copper, TiN and AuAl₂, and in an earlier test by 38 in VN."}, "notes": ["The spectrum is that of independent particles, without local fields or spin–orbit coupling. The free electrons' damping isn't calculated, but taken as 0.1 eV. The transitions between bands are smeared by 0.1 eV, and their lifetimes, which would smooth peaks and dips, are left out.", "A reflectance is a flat surface's at normal incidence, and the colour is that of its mirror reflection in daylight. They and ε are means over polarisations. The film is free-standing and has that mean ε, and the sunlight is AM1.5G. The sphere is far smaller than the wavelength, and a value for a range is a mean over photon energy. The dip is the lowest clear local minimum from 390 to 750 nm, and its place is only rough.", "These are the figures of the magnetic order that is given, and can change much with that order. The plasma energy and colour can be far off if the moments are false.", "The lowest plasmon is taken as the first energy at which ε₁ rises through zero with an ε₂ under 2, or under 5 if that zero is sharp. The strongest peak of energy loss can lie far higher. Over 8 eV ε₁ often grazes zero, so the plasmon can be many eV wide, and another zero could have counted. Its energy hasn't been tested against measurement."], "caution": "The crystal's structure or ground state is in some doubt; see the notes after the results.", "values": {"unscreened_plasma_energy_of_free_electrons_eV": 4.46, "least_unscreened_plasma_energy_over_polarisations_eV": 4.39, "polarisation_of_plasmon_and_onset": "none, as they are those of the mean ε", "lowest_plasmon_eV": 21.1, "interband_onset_eV": null, "reflectance_percent": {"450 nm": 45, "550 nm": 43, "633 nm": 55, "650 nm": 58}, "permittivity_at_633_nm": {"ε1": -4.7, "ε2": 11}, "dip_in_reflectance": {"wavelength_nm": 520, "reflectance_percent": 42}, "interband_ε2": {"0.5 eV": 148, "0.75 eV": 93, "1 eV": 42, "1.25 eV": 22, "1.5 eV": 15, "2 eV": 11, "3 eV": 17, "5 eV": 18}, "plasmonic_quality_−ε1/ε2_at_633_nm": 0.42, "colour_CIELAB": {"L*": 73, "a*": 8, "b*": 0, "C*": 8}, "sunlight_absorbed_by_an_opaque_piece_percent": 34, "daylight_through_a_10_nm_film_percent": 36, "width_of_hyperbolic_range_eV": 0.0, "absorption_of_a_small_sphere_in_water_um2_per_um3": {"400 to 700 nm": 17, "700 to 1350 nm": 4.0}, "mean_interband_ε2_from_800_to_2500_nm": 57}, "structure": {"cell": {"a": 4.601, "c": 8.614}, "sites": [["Ti", "2d", "1/3", "2/3", 0.4363], ["Ta", "2c", 0, 0, 0.3307], ["Ta", "2d", "1/3", "2/3", 0.1052], ["Ta", "2d", "1/3", "2/3", 0.77], ["W", "1a", 0, 0, 0]], "relaxed_in": "r²SCAN", "starting_structure": "a calculated one from the Alexandria database"}, "ground_state": {"method": "r²SCAN", "program": "dft", "energy_above_hull_meV_per_atom": 45, "magnetic_order": "antiferromagnetic", "kind_of_order_is_decided_in_this_method": false}, "notes_on_the_results": {"notes": ["The free electrons' plasma energy is 4.46 eV (4.4 across c and 4.6 along c). The mean ε₁ first rises through zero at 2.18 eV, but with an ε₂ of 11 that is too damped to count as a plasmon. The lowest zero that is sharp, or has little loss, is the plasmon at 21.10 eV.", "Up to 8 eV, the mean ε₂ of the transitions between bands has local peaks of 17 at 3.1 eV and 19 at 4.9 eV. It is already over 1 at 0.3 eV, the lowest energy that is looked at, so no onset is given. A clear window, in which it stays under 1 just above the plasmon, is looked for only where the plasmon lies under 5 eV.", "At 633 nm, depending on the polarisation, it reflects 54% across c and 56% along c, a contrast of 2 points.", "Between 0.5 and 5 eV, a small sphere of it in water absorbs with its most prominent peak at 2.07 eV, where its cross-section for each volume is 20 μm² per μm³ and ε is −3.0 + 10i for the polarisation that absorbs most. By 5 eV that cross-section has risen further, to 29. The sphere's plasmon needs ε₁ near −3.5 and a small ε₂.", "From 4.84 eV to 4.95 eV, ε₁ is negative for one polarisation and positive for another, and that is the widest of several such stretches. But to count as hyperbolic it has to be larger in size than ε₂ in both, and no such range is 0.05 eV wide. Within that stretch it comes nearest at 4.88 eV, where ε is 0.82 + 19i across c and −0.96 + 19i along c.", "The remaining notes are on the crystal's structure and ground state.", "The magnetic order is undecided, since the lowest states are too close to rank with confidence. DFT often gives a metal weak moments that the real one lacks, so this one's may not be real."]}, "run_times": {"this_property": ["r²SCAN single point with independent-particle optics (9 atoms, 726 k-points, 152 bands, k·p interpolation between the k-points, spin-polarised): 2.0 min on 16 vCPUs (AMD EPYC)."]}}